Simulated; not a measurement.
{"formula": "Sr2Nb2O7", "space_group": "Cmcm", "property": "dielectric response", "method": {"name": "r²SCAN perturbation theory, at 0 K", "program": "dft", "known_error": "In our tests against measurements, in r²SCAN, electronic permittivities under 5, in transition metals' compounds, were typically 10% off (4 crystals)."}, "notes": ["The indices and the reflectance, at normal incidence, hold well below the gap and above the vibrations, and the polarisability is by Clausius and Mossotti's relation. A single permittivity is a mean over directions, and the single index and the reflectance follow from the mean electronic permittivity. The principal indices are listed lowest first, and the birefringence is their spread.", "Tensors have x along a and y in the plane of a and b, and a Born tensor is that of the atom at its site's listed position, with a row for each direction of the field. An element's sites are numbered in the structure's order.", "The listed frequencies are harmonic, at Γ and transverse, with each degenerate set given once, and a negative one is imaginary. Stability away from Γ wasn't calculated.", "The remaining notes are on the crystal's structure and ground state.", "The gap in r²SCAN is typically 20 to 30% too narrow, by our tests."], "values": {"static_permittivity": null, "electronic_permittivity": 4.51, "ionic_permittivity": null, "refractive_index": 2.12, "principal_refractive_indices": [2.049, 2.147, 2.172], "birefringence": 0.123, "reflectance_below_the_gap": 0.129, "electronic_polarisability_Å3_per_formula_unit": 19.8, "static_permittivity_tensor": null, "electronic_permittivity_tensor": [[4.72, 0, 0], [0, 4.2, 0], [0, 0, 4.61]], "born_charges_e": [{"site": "Sr1", "mean": 2.75, "tensor": [[2.57, 0, 0], [0, 2.89, 0], [0, 0, 2.78]]}, {"site": "Sr2", "mean": 2.4, "tensor": [[2.52, 0, 0], [0, 2.05, 0], [0, 0, 2.62]]}, {"site": "Nb1", "mean": 7.03, "tensor": [[7.92, 0, 0], [0, 6.73, 0], [0, 0, 6.45]]}, {"site": "Nb2", "mean": 7.46, "tensor": [[8.01, 0, 0], [0, 5.97, 0], [0, 0, 8.41]]}, {"site": "O1", "mean": -2.93, "tensor": [[-2.0, 0, 0], [0, -3.05, 1.51], [0, 1.88, -3.73]]}, {"site": "O2", "mean": -3.06, "tensor": [[-6.13, 0, 0], [0, -1.32, 0], [0, 0, -1.75]]}, {"site": "O3", "mean": -3.02, "tensor": [[-6.12, 0, 0], [0, -1.63, 0], [0, 0, -1.29]]}, {"site": "O4", "mean": -2.87, "tensor": [[-1.66, 0, 0], [0, -3.05, -1.84], [0, -2.0, -3.89]]}, {"site": "O5", "mean": -2.45, "tensor": [[-1.73, 0, 0], [0, -2.78, 1.1], [0, 1.15, -2.85]]}], "infrared_active_frequencies_cm-1": [-61, 25, 45, 61, 85, 106, 122, 124, 135, 136, 207, 211, 227, 244, 250, 255, 304, 325, 332, 365, 433, 457, 501, 539, 558, 580, 606, 667, 797, 858], "permittivity_that_each_adds": null, "other_optical_frequencies_cm-1": [33, 66, 76, 92, 103, 117, 120, 127, 137, 158, 164, 202, 218, 231, 231, 243, 265, 295, 306, 315, 328, 340, 354, 368, 393, 428, 448, 497, 528, 598, 701, 833, 854], "highest_polar_longitudinal_frequency_cm-1": 859}, "measured": ["Measured on Sr2Nb2O7 (Cmc21): highest zone-centre phonon 864.9 cm⁻¹ (300 K, Raman scattering).", "Measured on Sr2Nb2O7 (Cmc21): refractive index 2.06 (at 589 nm, least principal value).", "Measured on Sr2Nb2O7 (Cmc21): refractive index 2.17 (at 589 nm, greatest principal value)."], "structure": {"cell": {"a": 3.968, "b": 27.192, "c": 5.706}, "sites": [["Sr", "4c", 0, 0.2881, 0.25], ["Sr", "4c", 0, 0.5528, 0.25], ["Nb", "4c", 0, 0.1608, 0.25], ["Nb", "4c", 0, 0.9444, 0.25], ["O", "4a", 0, 0, 0], ["O", "4c", 0, 0.4528, 0.25], ["O", "4c", 0, 0.6504, 0.25], ["O", "8f", 0, 0.0997, 0.0071], ["O", "8f", 0, 0.2072, 0.0117]], "relaxed_in": "r²SCAN", "starting_structure": "a guess, made by putting other elements into another crystal's structure, and relaxing or resizing it with learned potentials"}, "ground_state": {"method": "r²SCAN", "program": "dft", "energy_above_hull_meV_per_atom": 6, "magnetic_order": "none"}, "notes_on_the_results": {"notes": ["The static permittivity is too unsure to count as a result. A vibration at Γ is imaginary, at 61i cm⁻¹, so in r²SCAN the crystal would distort, unless zero-point motion or heat holds it. The ions' response holds only at a minimum. Moving the atoms along the vibration at 61i cm⁻¹ would lower the space group to Cmc2_1. From the electrons and the real vibrations alone, the static permittivity would be 384 along a, 23.2 along b and 497 along c, with a mean of 301.", "The lowest optical vibration's kinetic energy is 77% O and 18% Sr, and the highest one's 96% O.", "By site, the lowest vibration's kinetic energy is 46% O4, 18% Sr1 and 12% O2.", "The structure's symmetry forbids piezoelectricity.", "The remaining notes are on the crystal's structure and ground state.", "The crystal lies 6 meV per atom above another structure of this formula, in space group Pna2_1."]}, "run_times": {"this_property": ["r²SCAN DFPT Γ-point phonons, permittivity and Born charges with their ground state (22 atoms, 60 k-points, further k-points of its own for the field's response): 72 s on 16 vCPUs (AMD EPYC)."]}}